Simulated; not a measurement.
{"formula": "Ni2GaO2(BO3)", "space_group": "Pbam", "property": "magnetic ground state among collinear orders", "method": {"name": "r²SCAN+U (U = 2.4 eV on Ni)", "program": "dft", "known_error": "On oxides and halides with a U in our tests, it told rightly whether a magnet has a net moment or is an antiferromagnet in 158 of 184, missed measured ordered moments by 0.3 μB on average, and gave an order to 10 of 11 that really have none. Its competing phases and elements may have used one too. Put on one zero, their energies agreed within 0.13 meV per atom in nine of ten, but about one magnetic run in fifty ended in another state."}, "notes": ["The moments are spins alone, and a site's is that within a sphere whose radius is about 0.4 of its atom's shortest bond.", "A label such as Ni1 counts that element's sites, in the structure's order.", "In our tests on oxides of divalent Mn or Ni, the gap in r²SCAN with a U was mostly too narrow, by up to 1.8 eV."], "caution": "Some of these results are doubtful; see the notes after them.", "structure": {"cell": {"a": 9.255, "b": 12.168, "c": 2.964}, "sites": [["Ni", "2a", 0, 0, 0], ["Ni", "2d", 0, 0.5, 0.5], ["Ni", "4g", 0.0012, 0.2816, 0], ["Ga", "4h", 0.2385, 0.8841, 0.5], ["B", "4h", 0.2288, 0.1389, 0.5], ["O", "4g", 0.11, 0.8567, 0], ["O", "4g", 0.1205, 0.4215, 0], ["O", "4h", 0.1231, 0.6403, 0.5], ["O", "4h", 0.1523, 0.0411, 0.5], ["O", "4h", 0.1543, 0.2376, 0.5]], "relaxed_in": "r²SCAN+U (U = 2.4 eV on Ni)", "starting_structure": "a measured one from the Crystallography Open Database"}, "values": {"magnetic_order": "antiferromagnetic", "kind_of_order_is_decided_in_this_method": true, "net_moment_μB_per_formula_unit": 0.0, "site_moments_μB": {"Ni1": [1.7, -1.7], "Ni2": [1.69, -1.69], "Ni3": [1.69, -1.69], "O1": [0.07, -0.07], "O2": [0.11, -0.11], "O3": [0.08, -0.08], "O4": [0.05, -0.05], "O5": [0.05, -0.05]}, "list_of_orders": [{"order": "the ground state's order (spins opposed in none of the Ni1–Ni1 pairs at 2.96 Å, none of the Ni2–Ni3 pairs at 3.04 Å, none of the Ni1–Ni3 pairs at 3.43 Å and all of the Ni3–Ni3 pairs at 4.69 Å)", "energy_meV_per_magnetic_atom": -5.4}, {"order": "spins opposed in none of the Ni1–Ni1 pairs at 2.96 Å, none of the Ni2–Ni3 pairs at 3.04 Å, half of the Ni1–Ni3 pairs at 3.43 Å and all of the Ni3–Ni3 pairs at 4.69 Å", "energy_meV_per_magnetic_atom": -4.5}, {"order": "spins opposed in none of the Ni1–Ni1 pairs at 2.96 Å, none of the Ni2–Ni3 pairs at 3.04 Å, all of the Ni1–Ni3 pairs at 3.43 Å and none of the Ni3–Ni3 pairs at 4.69 Å", "energy_meV_per_magnetic_atom": -4.2}, {"order": "parallel spins", "energy_meV_per_magnetic_atom": 0}, {"order": "spins opposed in all of the Ni1–Ni1 pairs at 2.96 Å, half of the Ni2–Ni3 pairs at 3.04 Å, all of the Ni1–Ni3 pairs at 3.43 Å and none of the Ni3–Ni3 pairs at 4.69 Å", "energy_meV_per_magnetic_atom": 0.7}]}, "ground_state": {"method": "r²SCAN+U", "program": "dft", "energy_above_hull_meV_per_atom": 0}, "notes_on_the_results": {"notes": ["By their coarse meshes of k-points, the list's energies can be several meV off.", "Spins are parallel out to 4.53 Å, and opposed in all of the Ni3–Ni3 pairs at 4.69 Å and in all of the Ni1–Ni2 pairs at 4.86 Å. The spins form alternating (100) layers, 4.6 Å apart.", "This is the lowest state found from 51 collinear starts. The list's distances and energies, per Ni, are from rougher runs with fewer k-points, on the structure relaxed from parallel spins. With the full k-points, and relaxed only where that promised a gain, this state lies 5.4 meV per Ni below parallel spins. Relaxing this order promised next to no gain, so its structure is the one to which the parallel start relaxed. The list leaves out further states, from −3.8 up."]}}